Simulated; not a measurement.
{"material": "amorphous SiO₂/largely crystalline HfO₂ with an oxide layer of 50% Be and 50% Zr", "family": "dipole layers between amorphous silica and largely crystalline hafnia", "design": {"dopant": "Zr", "codopant": "Be", "share": 50}, "added_cations_1e14_per_cm2": {"Be": 3.63, "Zr": 3.63}, "method": "Learned potentials made this structure. NEP89 quenched the two films, and PET-MAD relaxed them, and then, with every mass set to 25 u, melted the middle of the stack at 5000 K, held it at 3200 K for 4.5 ps, cooled it to 1400 K in 9 ps and then to 100 K, and relaxed it. r²SCAN at 500 eV (PAW, Γ point, dipole correction) then relaxed it for up to 12 steps, towards 0.12 eV/Å. Atoms tagged 0 stayed where the potentials put them, and those tagged 2 moved as one body. The undoped stacks' and crystalline oxides' values were calculated beforehand in the DFT code, with the same PAW files. A threshold shift is the vacuum step of a blank, which is the same stack with a layer of HfO₂, less this stack's.", "check_against_measurements": "This method missed its check: for six elements, differences between mean shifts were 0.32 V off, where 0.25 was allowed and predicting no change gives 0.44. That supports a large change's direction, and not its size. The other quantities are unchecked. No measured shift was compared for Be. No measured shift was compared for Zr.", "limits": "There is no silicon channel, gate metal or fixed charge, and the layer was put at the interface by hand. The potentials have no explicit long-range electrostatics. PET-MAD's energies favour large dipoles more than r²SCAN's do, so it probably exaggerates differences between layers. The slab's free faces can set its gap. The melt's height is fixed by an assumed volume for each oxide, which the added thickness mostly repeats.", "note": "This is one small glass. Its step scatters from glass to glass by 0.6 to 1.2 V, depending on the layer, so only the mean of many is a prediction. A state's shares are as the DFT code divides it among the atoms, and another division would give other shares.", "zero_of_the_shifts": "The blank only adds HfO₂ to HfO₂, which should shift nothing, yet its vacuum step lies 0.26 ± 0.05 V from that of the stack with no layer, for an unknown cause. So the zero of these shifts is unsure by about that much, and those from the blank were mostly more negative than the measured ones.", "threshold_shift_of_all_cells_V": {"mean": 0.034, "standard_error": 0.067, "cells": 128, "mean_from_the_stack_with_no_layer": 0.299}, "r2SCAN": {"vacuum_step_hafnia_less_silica_eV": -1.947, "slab_gap_eV": 3.822, "highest_filled_state_shares": {"O": 0.94, "Si": 0.03, "Hf": 0.0, "Be": 0.02, "Zr": 0.0}, "lowest_empty_state_shares": {"O": 0.45, "Si": 0.0, "Hf": 0.53, "Be": 0.0, "Zr": 0.02}, "threshold_shift_V": 0.257, "largest_force_left_eV_per_angstrom": 0.074, "dopants": {"Be": {"effective_coordination_number": 3.16, "oxygen_bond_angstrom": 1.568, "share_of_its_oxygens_on_Si": 0.7, "share_of_its_oxygens_on_Hf": 0.7}, "Zr": {"effective_coordination_number": 5.34, "oxygen_bond_angstrom": 2.082, "share_of_its_oxygens_on_Si": 0.39, "share_of_its_oxygens_on_Hf": 0.72}}, "Si_O_Si_bridges": 40, "oxygens_on_one_Si": 17, "O_O_bonds": 0}, "structure_from_the_learned_potentials": {"cell_angstrom": [10.5, 10.5, 28.0], "elements": "O O O O O O O O O Si O O Si Si O Si Si Si O O O O O O O Si O O O O O Si O O O O O O O O O O Si Si Si O Si O O O Si O O O Si Si O O Si Si Si O Si O Si Si O O Si O Si Si O Hf O O O O O O O Hf Hf O O O Hf Hf O Hf O O O Hf Hf O Hf O O O Hf O O O O O O Hf O O O O Hf O O Hf O Hf Hf O O O O Hf O Hf O O O O O Hf O Hf Hf O Hf Hf O Hf O Hf O O Be O O Zr O O O Zr O O O Zr Be Be O Be Zr O O O", "tags": "10010001001010111010110111011000110111100011001000000010111011111011000022212112122111212112221111111212121121222111112212211211122222122122212211111111111111111111", "positions_angstrom": [[0.711, 1.17, 10.035], [7.977, 2.748, 6.785], [0.426, 9.484, 7.367], [6.476, 9.531, 15.462], [2.584, 2.646, 5.657], [4.185, 0.449, 6.119], [9.515, 9.741, 5.181], [1.367, 5.717, 9.663], [2.039, 4.202, 7.684], [7.746, 1.691, 7.98], [1.348, 1.793, 12.509], [6.371, 1.012, 7.524], [2.211, 1.131, 9.408], [0.568, 9.525, 5.741], [4.994, 5.816, 14.419], [5.354, 5.153, 9.627], [0.024, 5.254, 10.493], [9.56, 9.828, 8.155], [7.62, 2.192, 9.541], [1.297, 8.131, 5.243], [9.002, 5.778, 10.02], [2.882, 2.445, 10.154], [8.597, 4.931, 5.543], [7.948, 7.887, 11.267], [9.212, 1.829, 11.689], [10.226, 5.936, 13.487], [0.085, 3.268, 6.155], [7.273, 5.945, 12.929], [5.948, 6.294, 10.626], [8.351, 9.051, 7.4], [9.152, 0.88, 7.985], [5.559, 10.349, 6.777], [3.012, 4.435, 12.252], [1.093, 5.496, 14.362], [2.138, 6.81, 7.419], [2.931, 10.196, 9.604], [9.729, 9.077, 9.569], [4.268, 2.179, 12.387], [0.145, 5.983, 11.946], [9.245, 4.48, 8.127], [2.243, 1.184, 7.81], [7.773, 6.522, 7.495], [6.754, 7.003, 11.861], [4.321, 8.593, 12.032], [9.147, 3.828, 6.619], [1.614, 5.299, 5.361], [3.649, 3.289, 11.307], [8.038, 7.598, 5.158], [1.598, 0.23, 5.408], [6.657, 4.666, 8.754], [1.607, 3.85, 6.165], [4.051, 5.562, 8.677], [10.165, 6.702, 6.524], [6.602, 9.758, 5.637], [7.812, 1.417, 10.963], [1.216, 6.734, 6.084], [0.209, 3.671, 10.792], [4.161, 10.165, 12.484], [4.522, 9.781, 9.462], [2.69, 1.112, 6.24], [5.319, 0.214, 15.862], [3.187, 7.532, 12.504], [8.898, 9.152, 10.954], [4.56, 8.482, 10.442], [0.267, 2.122, 11.304], [8.066, 5.465, 8.675], [4.948, 3.91, 10.572], [7.845, 10.34, 10.688], [8.619, 6.443, 6.122], [5.19, 9.317, 8.008], [2.451, 5.576, 8.432], [8.099, 9.102, 5.788], [5.43, 3.938, 21.025], [3.961, 7.439, 22.412], [2.665, 2.192, 22.787], [6.59, 5.693, 19.091], [5.107, 9.188, 22.838], [4.001, 5.28, 18.52], [6.266, 3.371, 14.062], [7.96, 3.94, 20.835], [6.582, 1.586, 12.035], [6.547, 5.688, 21.316], [1.296, 2.192, 21.312], [1.425, 2.194, 19.103], [9.849, 2.479, 16.21], [5.094, 7.653, 17.433], [1.298, 9.19, 21.31], [3.63, 7.312, 18.926], [10.359, 2.188, 22.839], [3.673, 0.512, 18.823], [1.485, 5.826, 19.204], [2.666, 9.193, 22.785], [2.664, 5.694, 22.786], [3.961, 0.438, 22.415], [7.103, 5.087, 14.714], [5.813, 3.505, 16.61], [2.38, 4.049, 18.739], [5.074, 0.451, 17.431], [6.98, 6.737, 16.012], [1.915, 1.512, 15.39], [8.951, 9.913, 19.142], [2.711, 7.44, 20.828], [4.034, 9.18, 19.378], [5.106, 5.688, 22.838], [2.277, 7.799, 17.654], [7.915, 5.691, 22.791], [9.036, 10.421, 14.806], [7.969, 2.385, 17.164], [0.18, 3.941, 21.026], [8.856, 8.277, 17.867], [0.182, 7.441, 21.025], [10.359, 9.19, 22.838], [9.212, 7.44, 22.418], [9.319, 0.933, 17.996], [4.014, 2.641, 18.818], [10.258, 9.196, 14.054], [0.384, 8.555, 16.118], [2.75, 0.976, 13.719], [3.96, 3.938, 22.416], [7.961, 0.44, 20.833], [0.312, 9.127, 19.271], [7.917, 2.192, 22.792], [7.962, 7.439, 20.833], [5.563, 3.907, 18.492], [2.23, 0.043, 17.519], [6.548, 2.19, 21.318], [6.971, 9.163, 19.197], [6.946, 2.482, 18.942], [10.058, 5.834, 17.241], [2.71, 0.44, 20.829], [5.433, 0.44, 21.025], [9.213, 0.439, 22.416], [0.182, 0.44, 21.022], [1.296, 5.692, 21.312], [2.316, 9.036, 16.003], [5.107, 2.189, 22.842], [6.549, 9.19, 21.315], [0.929, 1.673, 17.138], [5.435, 7.439, 21.024], [9.211, 3.939, 22.419], [7.916, 9.192, 22.79], [0.27, 7.528, 17.906], [2.708, 3.94, 20.831], [10.358, 5.69, 22.84], [5.798, 2.552, 12.896], [6.958, 1.316, 15.825], [5.251, 0.525, 10.142], [7.037, 7.383, 18.092], [4.149, 9.612, 15.381], [9.663, 7.331, 13.992], [8.184, 4.224, 16.356], [10.276, 4.454, 15.925], [1.741, 9.722, 14.089], [9.929, 9.432, 12.135], [9.218, 4.799, 14.115], [5.233, 7.682, 15.367], [5.743, 2.585, 15.321], [7.665, 10.498, 15.257], [1.498, 3.69, 16.963], [5.111, 0.802, 11.622], [3.077, 5.942, 13.648], [5.716, 8.009, 12.731], [3.16, 7.312, 15.258], [4.71, 1.437, 14.899]]}, "structure_after_r2SCAN": {"cell_angstrom": [10.5, 10.5, 28.0], "elements": "O O O O O O O O O Si O O Si Si O Si Si Si O O O O O O O Si O O O O O Si O O O O O O O O O O Si Si Si O Si O O O Si O O O Si Si O O Si Si Si O Si O Si Si O O Si O Si Si O Hf O O O O O O O Hf Hf O O O Hf Hf O Hf O O O Hf Hf O Hf O O O Hf O O O O O O Hf O O O O Hf O O Hf O Hf Hf O O O O Hf O Hf O O O O O Hf O Hf Hf O Hf Hf O Hf O Hf O O Be O O Zr O O O Zr O O O Zr Be Be O Be Zr O O O", "tags": "10010001001010111010110111011000110111100011001000000010111011111011000022212112122111212112221111111212121121222111112212211211122222122122212211111111111111111111", "positions_angstrom": [[0.657, 1.139, 10.01], [7.977, 2.748, 6.785], [0.426, 9.484, 7.367], [6.403, 9.527, 15.263], [2.584, 2.646, 5.657], [4.185, 0.449, 6.119], [9.515, 9.741, 5.181], [1.367, 5.701, 9.655], [2.039, 4.202, 7.684], [7.746, 1.691, 7.98], [1.29, 1.772, 12.47], [6.371, 1.012, 7.524], [2.162, 1.098, 9.395], [0.568, 9.525, 5.741], [4.924, 5.79, 14.322], [5.338, 5.121, 9.608], [0.015, 5.239, 10.458], [9.56, 9.828, 8.155], [7.598, 2.214, 9.53], [1.297, 8.131, 5.243], [8.992, 5.785, 10.016], [2.817, 2.426, 10.115], [8.597, 4.931, 5.543], [7.841, 7.899, 11.178], [9.163, 1.815, 11.671], [10.164, 5.895, 13.416], [0.085, 3.268, 6.155], [7.237, 5.953, 12.868], [5.866, 6.264, 10.626], [8.351, 9.051, 7.4], [9.152, 0.88, 7.985], [5.559, 10.349, 6.777], [2.972, 4.396, 12.192], [1.023, 5.442, 14.303], [2.138, 6.81, 7.419], [2.878, 10.16, 9.6], [9.723, 9.053, 9.56], [4.219, 2.126, 12.299], [0.159, 5.976, 11.904], [9.245, 4.48, 8.127], [2.243, 1.184, 7.81], [7.773, 6.522, 7.495], [6.688, 7.002, 11.815], [4.248, 8.553, 11.968], [9.147, 3.828, 6.619], [1.614, 5.299, 5.361], [3.609, 3.253, 11.246], [8.038, 7.598, 5.158], [1.598, 0.23, 5.408], [6.657, 4.666, 8.754], [1.607, 3.85, 6.165], [4.051, 5.562, 8.677], [10.165, 6.702, 6.524], [6.602, 9.758, 5.637], [7.773, 1.404, 10.932], [1.216, 6.734, 6.084], [0.165, 3.654, 10.76], [4.096, 10.123, 12.416], [4.477, 9.769, 9.431], [2.69, 1.112, 6.24], [5.248, 0.197, 15.698], [3.117, 7.488, 12.418], [8.835, 9.14, 10.903], [4.532, 8.457, 10.39], [0.214, 2.106, 11.268], [8.066, 5.465, 8.675], [4.922, 3.857, 10.521], [7.814, 10.344, 10.587], [8.619, 6.443, 6.122], [5.19, 9.317, 8.008], [2.451, 5.576, 8.432], [8.099, 9.102, 5.788], [5.267, 3.891, 20.832], [3.798, 7.392, 22.219], [2.502, 2.145, 22.594], [6.43, 5.659, 18.923], [4.944, 9.141, 22.645], [3.837, 5.248, 18.399], [6.18, 3.36, 13.938], [7.797, 3.893, 20.642], [6.54, 1.517, 12.006], [6.384, 5.641, 21.123], [1.133, 2.144, 21.12], [1.215, 2.197, 18.954], [9.724, 2.403, 16.095], [5.057, 7.668, 17.286], [1.134, 9.143, 21.117], [3.698, 7.33, 18.797], [10.195, 2.141, 22.646], [3.65, 0.477, 18.691], [1.21, 5.715, 19.018], [2.503, 9.146, 22.592], [2.501, 5.647, 22.593], [3.797, 0.391, 22.222], [7.028, 5.052, 14.612], [5.689, 3.495, 16.464], [2.214, 4.014, 18.55], [5.012, 0.389, 17.276], [6.914, 6.722, 15.867], [1.805, 1.312, 15.318], [8.864, 9.844, 19.005], [2.547, 7.393, 20.635], [4.05, 9.171, 19.315], [4.942, 5.641, 22.645], [2.256, 7.761, 17.601], [7.752, 5.644, 22.599], [9.018, 10.376, 14.853], [7.85, 2.344, 17.045], [0.017, 3.894, 20.833], [8.832, 8.18, 17.78], [0.018, 7.394, 20.832], [10.196, 9.143, 22.645], [9.048, 7.393, 22.225], [9.172, 0.872, 17.874], [3.863, 2.596, 18.656], [10.194, 9.137, 14.03], [0.354, 8.486, 16.042], [2.683, 0.879, 13.636], [3.796, 3.89, 22.223], [7.798, 0.393, 20.64], [0.256, 9.1, 19.108], [7.754, 2.145, 22.6], [7.799, 7.392, 20.641], [5.4, 3.876, 18.339], [2.166, -0.008, 17.479], [6.385, 2.143, 21.125], [6.888, 9.103, 19.002], [6.767, 2.43, 18.794], [9.97, 5.811, 17.004], [2.547, 0.393, 20.636], [5.269, 0.393, 20.833], [9.05, 0.392, 22.223], [0.019, 0.393, 20.829], [1.133, 5.644, 21.119], [2.261, 9.009, 15.932], [4.944, 2.142, 22.649], [6.385, 9.142, 21.122], [0.789, 1.572, 17.025], [5.271, 7.392, 20.832], [9.047, 3.892, 22.226], [7.753, 9.145, 22.598], [0.245, 7.415, 17.825], [2.545, 3.893, 20.638], [10.195, 5.643, 22.647], [5.726, 2.509, 12.802], [6.86, 1.301, 15.67], [5.194, 0.522, 10.097], [7.015, 7.318, 17.917], [4.068, 9.6, 15.224], [9.586, 7.275, 13.935], [8.088, 4.174, 16.24], [10.185, 4.364, 15.78], [1.681, 9.612, 13.972], [9.801, 9.422, 12.133], [9.15, 4.729, 13.975], [5.174, 7.68, 15.199], [5.64, 2.58, 15.184], [7.6, 10.49, 15.125], [1.415, 3.574, 16.765], [5.046, 0.77, 11.572], [2.998, 5.905, 13.576], [5.638, 7.986, 12.703], [3.111, 7.287, 15.178], [4.603, 1.433, 14.778]]}, "run_times": ["melt and quench of 2 cells with the learned potential PET-MAD, 64 runs (164 atoms): 2,131 to 5,766 s each on 4 vCPUs (AMD EPYC, Intel Xeon).", "r²SCAN relaxation, 128 runs (164 atoms): 101 to 643 s each on 16 vCPUs (AMD EPYC, Intel Xeon).", "HSE06 single point, 4 runs (164 atoms): 531 to 794 s each on 16 vCPUs (AMD EPYC, Intel Xeon)."]}